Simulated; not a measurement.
{"series": "Core levels after a step on hydroxylated wurtzite ZnO(10-10), with 3.0 terminal OH, 3.0 bridging OH and 3.0 H₂O per nm²: MMe₃ binds at O–H and loses Me as CH₄", "what_changes": "the central atom M", "about": "These values are gathered from the members' own records, and the series may have further members that aren't given here. A pair of members is compared in the methods that have both. The methods disagree on it if two put it in opposite orders, each by more than any stated margin, and it's otherwise too close to tell if one is within that margin. Signs are counted likewise. A percentage is null where the mean size is within the margin. Agreement between methods doesn't show that they're right.", "quantities": [{"quantity": "C 1s binding energy from the clean face's vacuum level, in eV", "methods_and_checks": ["Plane-wave PAW DFT in VASP 6.6.1, as the difference of total energies with and without a core hole, corrected on a surface for the hole's periodic images. Each functional takes the same structure, which r²SCAN+rVV10 in our DFT code relaxed, mostly from a learned potential's proposal. Each element's binding energies are tied to one measured line, so the functionals' agreement on their size shows little, and it's their changes between members that test them. The runs have a frozen core, and on our test molecules r²SCAN's 2p shifts of Al, Si, P and S were on average 6 to 7% larger than all-electron PySCF's, by up to 0.6 eV, and some metals' were off by as large a share or more. A small shift whose initial- and final-state parts nearly cancel can be off by a larger one. A member with unlike atoms of an element gives the sort that its note names. Unless the quantity names an element, that atom can be of another element from one member to the next, as the one that binds comes first. Outside metals each face has its own zero, its vacuum level, so a change of binding energy between faces includes that of their potentials, and spectra wouldn't show it as it stands. Members can differ in their site and coverage, and their own records have the known errors."], "members": [{"member": "Al (monomer)", "note": "1s of C in C2H6Al, bonded to 3 H and Al; its sort is unchecked against measurements", "r²SCAN": 287.85, "HSE06": 287.94, "PBEsol": 287.86}, {"member": "Ga", "note": "1s of C in C2H6Ga, bonded to 3 H and Ga; its sort is unchecked against measurements", "r²SCAN": 288.49, "HSE06": 288.58, "PBEsol": 288.49}, {"member": "In", "note": "1s of C in C2H6In, bonded to 3 H and In; its own record has a doubt; its sort is unchecked against measurements", "r²SCAN": 288.66, "HSE06": 288.77, "PBEsol": 288.67}], "agreement": {"margin": 0.1, "all methods": {"on_each_member's_sign": {"agree": 3, "disagree": 0}, "on_each_pair's_order": {"agree": 3, "disagree": 0}}, "HSE06 against r²SCAN": {"on_each_member's_sign": {"agree": 3, "disagree": 0}, "on_each_pair's_order": {"agree": 3, "disagree": 0}, "mean_difference": 0.0967, "mean_absolute_difference_as_percent_of_the_mean_size": 0.0, "mean_absolute_difference_in_changes_between_members_as_percent_of_their_mean_size": 2.5}, "PBEsol against r²SCAN": {"on_each_member's_sign": {"agree": 3, "disagree": 0}, "on_each_pair's_order": {"agree": 3, "disagree": 0}, "mean_difference": 0.00667, "mean_absolute_difference_as_percent_of_the_mean_size": 0.0, "mean_absolute_difference_in_changes_between_members_as_percent_of_their_mean_size": 1.2}}}, {"quantity": "shift from the substrate's own line, of a surface atom that the species has changed, in eV", "methods_and_checks": ["Plane-wave PAW DFT in VASP 6.6.1, as the difference of total energies with and without a core hole, corrected on a surface for the hole's periodic images. Each functional takes the same structure, which r²SCAN+rVV10 in our DFT code relaxed, mostly from a learned potential's proposal. Each element's binding energies are tied to one measured line, so the functionals' agreement on their size shows little, and it's their changes between members that test them. The runs have a frozen core, and on our test molecules r²SCAN's 2p shifts of Al, Si, P and S were on average 6 to 7% larger than all-electron PySCF's, by up to 0.6 eV, and some metals' were off by as large a share or more. A small shift whose initial- and final-state parts nearly cancel can be off by a larger one. A member with unlike atoms of an element gives the sort that its note names. Unless the quantity names an element, that atom can be of another element from one member to the next, as the one that binds comes first. Outside metals each face has its own zero, its vacuum level, so a change of binding energy between faces includes that of their potentials, and spectra wouldn't show it as it stands. Members can differ in their site and coverage, and their own records have the known errors."], "members": [{"member": "Al (monomer)", "note": "1s of surface O bonded to H and Zn, and to Al of the species; the mean of 1 at 1.17 and 1 at 2.22 in r²SCAN; its sort is unchecked against measurements", "r²SCAN": 1.69, "HSE06": 1.71, "PBEsol": 1.52}, {"member": "Ga", "note": "1s of surface O bonded to H and Zn, and to Ga of the species; the mean of 1 at 0.99 and 1 at 1.88 in r²SCAN; its sort is unchecked against measurements", "r²SCAN": 1.43, "HSE06": 1.46, "PBEsol": 1.3}, {"member": "In", "note": "1s of surface O bonded to H and Zn, and to In of the species; the mean of 1 at 0.70 and 1 at 1.62 in r²SCAN; its own record has a doubt; its sort is unchecked against measurements", "r²SCAN": 1.16, "HSE06": 1.19, "PBEsol": 1.03}], "agreement": {"margin": 0.1, "all methods": {"on_each_member's_sign": {"agree": 3, "disagree": 0}, "on_each_pair's_order": {"agree": 3, "disagree": 0}}, "HSE06 against r²SCAN": {"on_each_member's_sign": {"agree": 3, "disagree": 0}, "on_each_pair's_order": {"agree": 3, "disagree": 0}, "mean_difference": 0.0267, "mean_absolute_difference_as_percent_of_the_mean_size": 1.9, "mean_absolute_difference_in_changes_between_members_as_percent_of_their_mean_size": 1.9}, "PBEsol against r²SCAN": {"on_each_member's_sign": {"agree": 3, "disagree": 0}, "on_each_pair's_order": {"agree": 3, "disagree": 0}, "mean_difference": -0.143, "mean_absolute_difference_as_percent_of_the_mean_size": 10.0, "mean_absolute_difference_in_changes_between_members_as_percent_of_their_mean_size": 7.5}}}]}